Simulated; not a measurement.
{"formula": "TbNiGe3", "space_group": "Cmmm", "property": "Seebeck coefficient against doping and temperature", "of": {"carriers": "holes"}, "method": {"name": "Boltzmann equation at a constant relaxation time, on r²SCAN's bands with spin–orbit coupling", "program": "VASP 6.6.1 and BoltzTraP2 26.3.1", "known_error": "In our tests on six undoped semimetals at 300 K, it had the wrong sign in four, and missed the measured coefficients by 9 to 177 μV/K. In later tests with our DFT code on ScAs and WSi₂, whose bands overlap by over 1 eV, it had the right signs, and missed their small coefficients by up to 7 μV/K. Our only test on a doped crystal whose bands overlap by over 0.1 eV in r²SCAN was Cu₃SbSe₄, which is really a semiconductor, and there it missed measured coefficients by up to 340 μV/K."}, "notes": ["The bands are VASP's, with its own PAW files, since our DFT code can't give spin–orbit coupling with the PAW files that we made to hold 4f in the core. So their gap without the coupling can differ from the ground state's.", "Each mass is that of one parabolic band with as many holes and the same conductivity or Seebeck coefficient. Those are of the holes alone, and count the undoped crystal's own among them. The Seebeck mass is null where no such band was found.", "The values without an axis are for grains of all orientations side by side.", "While one sign of carrier conducts, the coefficient depends on how the relaxation time changes with energy, and not on its length. The second set of values has scattering in proportion to the density of states, which in doped crystals missed measurements by more, nearly always falling short, and sometimes had the wrong sign. Among undoped semimetals it had the measured sign in CoSi, NbP, NbAs, TaAs and ScAs, but on r²SCAN's bands not in Fe₂VAl.", "Doping only moves the Fermi level in the static crystal's bands, which is crude at 10²¹ per cm³. Phonon drag and polarons are left out, and whether the crystal can be so doped or so heated isn't calculated.", "The remaining notes are on the crystal's structure and ground state.", "Tb is calculated as trivalent, with its 4f electrons held in the core, so their moment and levels are left out. Its PAW file is pslibrary's, regenerated with an added f projector that was set by agreement with VASP."], "caution": "Some of these results are doubtful; see the notes after them.", "values": {"seebeck_coefficient_microvolt_per_K": null}, "structure": {"cell": {"a": 4.074, "b": 21.484, "c": 4.08}, "sites": [["Tb", "4i", 0, 0.1684, 0], ["Ni", "4j", 0, 0.39, 0.5], ["Ge", "4i", 0, 0.4428, 0], ["Ge", "4j", 0, 0.0574, 0.5], ["Ge", "4j", 0, 0.2836, 0.5]], "relaxed_in": "r²SCAN", "starting_structure": "a calculated one from the Materials Project"}, "ground_state": {"method": "r²SCAN", "program": "our DFT code", "energy_above_hull_meV_per_atom": 0, "magnetic_order_without_4f_moments": "none"}, "notes_on_the_results": {"notes": ["The interpolation misses further points by about 14 meV and puts a band edge 49 meV beyond every calculated level, which is more than our check allows. So the figures are only a guide, and aren't counted as this crystal's values.", "The undoped crystal's own electrons and holes change the coefficient by 10 μV/K or more up to 10²¹ per cm³ at 300 K, up to 10²¹ at 600 K and up to 10²¹ at 900 K, and the second set's often at heavier doping and lower temperature too. Those values hang on the overlap, and on giving electrons and holes the same relaxation time.", "The bands have an overlap of 2.17 eV, against an overlap of 2.18 eV without spin–orbit coupling. A narrow gap or an overlap can change much with the method, and these results with it. The 4f electrons of Tb are held in the core. That leaves out their moments, which would scatter the carriers, and their levels, which may lie in the gap and trap them.", "Within 0.3 eV of their top, the valence bands have maxima at a point near k = (0.1, 1, 0.22) (4 valleys) and at a point near k = (0.23, 0, 0.05) (4 valleys, 0.05 eV lower). Here k is in the reciprocal axes of the conventional cell. Valleys with a barrier of under 15 meV between them count as one.", "BoltzTraP2 interpolated the bands from 819 k-points that symmetry leaves distinct, and misses further points in and around the overlap by about 14 meV.", "If the real crystal has a gap, even HSE06 may leave it too narrow or closed, since the structure was relaxed without one, which can move the bonds that set it.", "The undoped values hang on the overlap, and the coefficient above all on the assumption that electrons and holes have the same relaxation time. At 300, 600 and 900 K the two sets disagree even in its sign, so the bands alone don't settle it.", "The highest power factor is sought among the dopings of 10¹⁷ to 10²¹ per cm³ that give the coefficient the carriers' own sign, and leave the Fermi level within 0.5 eV of the overlap. At 300, 600 and 900 K it is still rising at one of those limits. At 300, 600 and 900 K its coefficient is under 100 μV/K in size, so the carriers' own conduction of heat would leave a poor thermoelectric."]}, "run_times": {"this_property": ["VASP, r²SCAN single point (10 atoms, 30 k-points, light settings): 2.2 min on 4 vCPUs (AMD EPYC).", "VASP, r²SCAN single point (10 atoms, 240 k-points): 4.6 min on 16 vCPUs (AMD EPYC).", "VASP, r²SCAN single point with band energies (10 atoms, 240 k-points, bands at 125 k-points): 9.3 min on 16 vCPUs (AMD EPYC).", "VASP, r²SCAN+SOC single point with band energies, 5 runs (10 atoms, 280 k-points): from 26 min (bands at 50 k-points) to 84 min (bands at 261 k-points) on 32 vCPUs (AMD EPYC), summing to 4.4 h.", "BoltzTraP2, band interpolation and Boltzmann transport (10 atoms, 32 bands, 819 irreducible k-points): 54 s on 4 vCPUs (Intel Xeon).", "BoltzTraP2, band interpolation and search for valleys (10 atoms, 32 bands, 819 irreducible k-points): 32 s on 4 vCPUs (Intel Xeon).", "Together these used 145 vCPU-hours."]}}